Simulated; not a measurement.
{"formula": "Li7CoN4", "space_group": "P4_2/nmc", "property": "electric field gradients and quadrupole couplings", "method": {"name": "r²SCAN", "program": "dft", "known_error": "In our tests on 74 crystals, 83 quadrupole couplings of various elements lay typically 10% from the measured ones, and within 25% four times in five, though small ones can be far off."}, "notes": ["The gradients are for atoms at rest. Vzz is the tensor's principal value of largest size. A coupling is the size of eQVzz/h, for the isotope's tabulated quadrupole moment Q (Stone, IAEA, INDC(NDS)-0833, 2021). A site's number counts its element's sites in the structure's order."], "caution": "The crystal's structure or ground state is in some doubt; see the notes after the results.", "values": {"sites": {"Li1": {"Vzz_1e21_V_per_m2": -0.124, "asymmetry": 0.0, "isotope": "7Li", "quadrupole_coupling_size_MHz": 0.12, "highest_NQR_line_MHz": 0.06}, "Li2": {"Vzz_1e21_V_per_m2": -0.113, "asymmetry": 0.36, "isotope": "7Li", "quadrupole_coupling_size_MHz": 0.109, "highest_NQR_line_MHz": 0.056}, "Li3": {"Vzz_1e21_V_per_m2": 0.095, "asymmetry": 0.4, "isotope": "7Li", "quadrupole_coupling_size_MHz": 0.092, "highest_NQR_line_MHz": 0.047}, "Co": {"Vzz_1e21_V_per_m2": 2.28, "asymmetry": 0.0, "Vzz_axis": "along c", "isotope": "59Co", "quadrupole_coupling_size_MHz": 23.1, "highest_NQR_line_MHz": 4.96}, "N": {"Vzz_1e21_V_per_m2": 5.6, "asymmetry": 0.22, "isotope": "14N", "quadrupole_coupling_size_MHz": 2.77, "highest_NQR_line_MHz": 2.23}}}, "structure": {"origin_choice": 2, "cell": {"a": 6.657, "c": 4.779}, "sites": [["Li", "2a", 0.75, 0.25, 0.75], ["Li", "4d", 0.25, 0.25, 0.1492], ["Li", "8f", 0.011, 0.989, 0.25], ["Co", "2b", 0.75, 0.25, 0.25], ["N", "8g", 0.25, 0.5244, 0.9582]], "relaxed_in": "r²SCAN", "starting_structure": "a guess, made by putting other elements into another crystal's structure, and relaxing or resizing it with learned potentials"}, "ground_state": {"method": "r²SCAN", "program": "dft", "energy_above_hull_meV_per_atom": 0, "magnetic_order": "none"}, "notes_on_the_results": {"notes": ["By Löwdin's projections, Co's d orbitals hold 7.37 electrons, and dxy + dx²−y² − (dxz + dyz)/2 − dz² is −0.01, with z along the axis of Vzz. These counts move charge from anions to cations, so they compare only between sites with like neighbours, and to about 0.03 electron. A positive imbalance makes Vzz more positive, but uneven p orbitals, which aren't counted, often outweigh it.", "The remaining notes are on the crystal's structure and ground state.", "In r²SCAN, a gap as narrow as this crystal's is often half the real one, or less."]}, "run_times": {"this_property": ["r²SCAN single point with electric field gradients (24 atoms, 180 k-points): 21 s on 4 vCPUs (Intel Xeon).", "r²SCAN single point (24 atoms, 180 k-points): 28 s on 4 vCPUs (Intel Xeon).", "Together these used 3.3 vCPU-minutes."]}}